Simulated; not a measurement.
{"material": "amorphous As₃₅Sb₁₄Se₅₁", "family": "chalcogenide glasses", "design": {"Ge": 0, "As": 35, "Sb": 14, "Si": 0, "Ga": 0, "chalcogens": {"Se": 100}}, "nominal_atomic_percent": {"As": 35, "Sb": 14, "Se": 51.0}, "method": "One small cell of this glass, which a learned potential quenched from the melt. r²SCAN-D3 in the DFT code relaxed the atoms without spin, in a cell whose volume the potential had set, and HSE06 was run on the result. A gap lies between a cell's highest filled and lowest empty levels at Γ. The gap without tail states leaves about four orbitals per hundred atoms out of each band. The formation energy is from the elements' crystals, with no correction. The quench is many orders of magnitude faster than any real melt's, and the glass has no hydrogen or pores, so a deposited film may be denser or lighter. This composition may crystallise or unmix when it is really melted. In tests r²SCAN-D3 lowered the potential's resting cells by 20 to 75 meV/atom, so the potential's structures are approximate. No glass with Sb and without Ge was compared with measurements. In such selenides this potential has given Sb four Se at 2.72 Å, where measured Ge–Ga–Sb–Se glasses have three at 2.58 Å, so this network may be its artefact.", "check_against_measurements": "None of these values has been checked against measurements.", "atoms_in_the_cell": {"As": 29, "Sb": 11, "Se": 41}, "shows_crystalline_order": false, "formation_energy_ev_per_atom": -0.059, "r2scan_gap_ev": 0.673, "r2scan_gap_without_tail_states_ev": 1.552, "hse06_gap_ev": 0.99, "hse06_gap_without_tail_states_ev": 1.979, "relaxation": {"converged": true, "steps": 16, "energy_change_ev": -1.703, "largest_force_left_ev_per_angstrom": 0.035}, "structure_from_the_learned_potential": {"cubic_cell_side_angstrom": 13.483, "positions_angstrom": {"As": [[0.266, 6.345, 1.515], [1.333, 1.296, 0.122], [9.856, 8.495, 8.17], [7.103, 4.547, 11.815], [0.28, 12.504, 12.915], [4.958, 1.014, 7.956], [0.827, 1.074, 7.608], [9.111, 12.339, 2.404], [10.192, 12.453, 11.553], [5.284, 3.778, 5.395], [11.963, 12.618, 1.165], [6.173, 5.215, 1.77], [12.772, 2.401, 9.079], [8.434, 5.621, 10.018], [8.61, 8.942, 10.281], [1.441, 12.732, 9.245], [13.385, 1.874, 2.084], [11.336, 10.506, 8.316], [7.111, 0.381, 5.032], [11.398, 1.638, 5.53], [5.291, 9.85, 1.266], [4.865, 1.334, 5.477], [6.327, 12.4, 8.152], [9.758, 7.103, 11.525], [10.596, 2.357, 7.786], [6.22, 4.368, 7.716], [13.3, 9.042, 6.717], [4.426, 7.184, 4.313], [2.816, 11.414, 7.544]], "Sb": [[12.578, 5.31, 6.473], [12.575, 9.655, 10.557], [10.371, 7.035, 1.974], [3.676, 1.917, 1.703], [1.612, 9.394, 3.092], [4.311, 11.827, 12.003], [8.692, 9.505, 4.314], [2.998, 5.952, 7.477], [7.701, 1.752, 0.635], [2.842, 4.303, 12.335], [3.867, 7.981, 11.832]], "Se": [[5.098, 7.252, 6.629], [9.989, 11.758, 4.573], [0.048, 13.095, 2.932], [6.149, 11.812, 5.846], [2.883, 4.379, 1.482], [8.981, 3.159, 12.284], [1.743, 9.307, 8.121], [13.263, 3.099, 5.209], [0.242, 4.546, 8.704], [3.815, 7.933, 0.948], [7.345, 6.354, 13.427], [7.014, 2.184, 8.367], [8.011, 9.395, 6.991], [8.826, 10.1, 1.597], [3.784, 11.753, 1.097], [2.424, 10.102, 11.657], [11.322, 1.45, 0.917], [11.813, 7.155, 10.28], [10.745, 10.249, 12.334], [3.935, 9.549, 4.304], [6.688, 6.928, 3.422], [10.181, 4.603, 7.168], [9.645, 12.056, 9.237], [7.798, 3.61, 2.496], [0.53, 3.118, 12.29], [2.946, 4.11, 5.615], [6.232, 9.982, 12.501], [12.565, 13.275, 6.589], [6.724, 13.005, 2.799], [0.218, 10.607, 5.006], [12.416, 8.277, 0.921], [12.431, 13.299, 11.105], [2.882, 0.531, 10.568], [6.854, 7.407, 9.66], [11.888, 4.934, 2.129], [10.723, 7.885, 4.418], [5.247, 1.895, 13.121], [4.275, 4.385, 9.111], [1.06, 6.933, 3.733], [1.68, 6.527, 11.707], [4.702, 10.765, 8.885]]}}, "structure_relaxed_by_dft": {"cubic_cell_side_angstrom": 13.483, "positions_angstrom": {"As": [[0.004, 6.267, 1.448], [1.399, 1.316, 0.029], [9.814, 8.463, 8.272], [7.082, 4.35, 11.652], [0.186, 12.677, 13.021], [4.718, 0.975, 7.624], [0.784, 1.165, 7.843], [9.317, 12.171, 2.363], [10.15, 12.589, 11.437], [5.336, 3.758, 5.311], [12.444, 12.785, 1.802], [6.159, 5.034, 1.897], [12.655, 2.607, 9.142], [8.47, 5.702, 10.13], [8.541, 9.007, 10.341], [1.164, 12.681, 9.413], [0.2, 2.357, 1.964], [11.385, 10.359, 8.515], [7.088, 0.286, 4.884], [11.402, 1.526, 5.611], [5.217, 9.994, 1.379], [4.857, 1.348, 5.16], [6.034, 12.336, 7.834], [9.61, 7.245, 11.759], [10.577, 2.401, 7.77], [6.393, 4.182, 7.634], [13.035, 9.291, 6.46], [4.482, 7.008, 4.216], [2.451, 11.447, 7.548]], "Sb": [[12.482, 5.297, 6.262], [12.682, 9.573, 10.809], [10.193, 7.406, 2.047], [3.891, 1.304, 1.468], [1.566, 9.233, 2.941], [4.36, 11.71, 11.725], [8.429, 9.546, 4.616], [3.145, 5.993, 7.427], [8.032, 1.741, 0.67], [3.149, 4.277, 12.432], [4.129, 7.907, 11.987]], "Se": [[5.348, 7.058, 6.469], [9.826, 11.767, 4.65], [0.812, 0.272, 3.095], [5.952, 11.74, 5.514], [3.008, 3.891, 1.573], [9.075, 3.165, 12.188], [1.428, 9.295, 7.952], [13.172, 3.062, 5.12], [0.103, 4.739, 8.529], [3.667, 8.099, 1.095], [6.879, 6.101, 13.338], [6.815, 1.93, 8.32], [8.127, 9.769, 7.221], [8.762, 10.026, 1.617], [3.558, 11.821, 0.835], [2.554, 9.884, 11.365], [11.44, 1.459, 1.551], [11.79, 7.137, 10.714], [10.81, 10.509, 12.378], [3.747, 9.3, 4.397], [6.709, 7.037, 3.177], [10.132, 4.61, 7.034], [9.886, 12.154, 9.102], [8.014, 3.584, 2.526], [0.929, 3.009, 11.916], [3.0, 4.061, 5.716], [6.275, 9.71, 12.759], [12.687, 13.297, 6.669], [6.875, 13.069, 2.607], [0.156, 10.726, 4.774], [12.411, 8.435, 1.065], [12.203, 0.411, 11.567], [2.941, 0.232, 10.594], [6.823, 7.416, 9.714], [11.537, 5.083, 2.113], [10.434, 7.854, 4.606], [5.611, 1.673, 13.022], [4.493, 4.548, 9.078], [0.986, 6.844, 3.648], [1.848, 6.398, 11.906], [4.452, 10.759, 8.685]]}}, "run_times": ["a learned potential's quench at 0.5 K/ps in LAMMPS, 4 melts to a run, 4 runs (400 atoms): 4,389 to 7,988 s each on 4 vCPUs (AMD EPYC, Intel Xeon).", "a learned potential's quench of 6 small cells in LAMMPS (78 atoms): 213 s on 4 vCPUs (AMD EPYC).", "r²SCAN-D3 relaxation, 6 runs (77 to 81 atoms): 113 to 567 s each on 16 vCPUs (AMD EPYC, Intel Xeon).", "r²SCAN-D3 single point, 6 runs (77 to 81 atoms): 9 to 23 s each on 16 vCPUs (AMD EPYC, Intel Xeon).", "HSE06 single point, 6 runs (77 to 81 atoms): 29 to 71 s each on 16 vCPUs (AMD EPYC, Intel Xeon)."]}